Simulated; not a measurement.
{"formula": "Pd6Pt2Al", "space_group": "C2/m", "property": "plasma frequency and Fermi velocity", "method": {"name": "r²SCAN", "program": "The DFT code and BoltzTraP2 26.3.1", "known_error": "In our tests on 28 metals, its plasma frequencies missed the measured ones by 13% in the median and were mostly too high, most of all in the magnets Fe and FeSn, at 1.7 and 2.6 times the measured."}, "notes": ["BoltzTraP2 interpolated the bands from 3692 irreducible k-points. The sums over the Fermi surface are at 300 K, without spin–orbit coupling. The plasma frequency is Drude's, unscreened. All electrons are taken to have one mean free path λ, which isn't calculated. Correlations that make electrons heavier are left out."], "caution": "The crystal's structure or ground state is in some doubt; see the notes after the results.", "structure": {"cell": {"a": 13.956, "b": 2.814, "c": 7.015, "beta": 104.54}, "sites": [["Pd", "4i", 0.0831, 0, 0.6597], ["Pd", "4i", 0.3408, 0, 0.0071], ["Pd", "4i", 0.422, 0, 0.6914], ["Pt", "4i", 0.2491, 0, 0.3312], ["Al", "2a", 0, 0, 0]], "relaxed_in": "r²SCAN", "starting_structure": "a calculated one from the Alexandria database"}, "values": {"plasma_frequency_eV": 5.03, "rms_fermi_velocity_1e5_m_per_s": 3.43, "resistivity_times_mean_free_path_1e-16_ohm_m2": 7.92, "lowest_plasma_frequency_eV": 3.76, "highest_plasma_frequency_eV": 5.87, "resistivity_times_mean_free_path_along_best_axis_1e-16_ohm_m2": 5.81, "resistivity_times_mean_free_path_along_worst_axis_1e-16_ohm_m2": 13.0}, "ground_state": {"method": "r²SCAN", "program": "dft", "energy_above_hull_meV_per_atom": 39, "magnetic_order": "none"}, "notes_on_the_results": {"notes": ["The plasma frequency is 5.87 eV along b, 5.22 along a and 3.76 normal to the ab plane, with a root mean square of 5.03. On their own k-mesh, these sums have 1.22 states per eV and atom at the Fermi level.", "The resistivity times λ is 5.81 × 10⁻¹⁶ Ω m² along b, 7.72 along a and 13.0 normal to the ab plane, with a harmonic mean of 7.92.", "The remaining notes are on the crystal's structure and ground state.", "Another structure of this formula, one built by analogy with a form of MgPd₆Pt₂, in space group P4_2/mnm, lies 33 meV per atom below the crystal."]}, "run_times": {"this_property": ["r²SCAN single point with band energies, 11 runs (9 atoms, 400 k-points): from 11 s (bands at 176 k-points) to 41 s (bands at 923 k-points) on 16 vCPUs, summing to 4.9 min.", "BoltzTraP2, band interpolation and Boltzmann transport, 3 runs (9 atoms, 13 bands): from 9 s (414 irreducible k-points) to 18 s (1,231 irreducible k-points) on 4 vCPUs (AMD EPYC), summing to 38 s.", "BoltzTraP2, band interpolation and Boltzmann transport (9 atoms, 13 bands, 3,692 irreducible k-points): 36 s on 32 vCPUs (Intel Xeon).", "Together these used 1.7 vCPU-hours."]}}